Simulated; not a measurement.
{"molecule": "LaCl3(C2H4)", "what": "The cross section and rate for the ionisation of trichloro(ethylene)lanthanum by electrons, with its polarisability, in the gas", "formula": "C2H4Cl3La", "ligands": {"C2H4": "ethylene"}, "about": "Each species is calculated as one molecule in vacuum, in its lowest form found. Molecules are chosen to fill series, and some have never been made.", "series": ["The ions of MCl3(C2H4), in the gas", "The ions of LaCl3L (L neutral), in the gas"], "method": {"structure": "The lowest form found of the neutral, a singlet, from starts that the learned potential OrbMol-v2 proposed. It was relaxed in ωB97X-D3(BJ), in PySCF.", "cross_section": "The binary-encounter-Bethe (BEB) model of Kim and Rudd (Phys. Rev. A 50, 3954), a formula with no fitted constant, on the binding and kinetic energies of Hartree–Fock orbitals from PySCF 2.15.1. Those are in def2-TZVP. The level with the largest share (84%) of the orbital that ωB97X-D3(BJ)'s ion lacks is moved to ωB97M-V's vertical ionisation energy, as is any that lies above that, and the others keep Hartree–Fock's energies, which are often too deep. The rates depend strongly on those levels, so they're rougher than the peak. It's the total over all the ions that a collision gives, but leaves out excitation followed by autoionisation. Orbitals of like energies are listed together. Atoms beyond Ne have that basis uncontracted, and SBKJC core potentials, after Huo and Kim (Chem. Phys. Lett. 319, 576). Ionisation from those cores is left out.", "on_G₀W₀'s_levels": "The same sum, on ωB97X-D3(BJ)'s orbitals in that basis, with their binding energies from PySCF's G₀W₀ (density-fitted, by analytic continuation), and with no level moved. Each estimates a band of the photoelectron spectrum, without spin–orbit coupling, though beyond about 20 eV a real band often breaks up into satellites. Levels that DFT puts deeper than 40 eV only keep DFT's energies, and are marked so. A level's make-up is Löwdin's, in the free atoms' orbitals.", "dipole_and_polarisability": "ωB97M-V without its VV10 term, in PySCF, with all electrons in x2c-TZVPPall and diffuse functions. The polarisability is the electronic part alone, from the dipole in small static fields."}, "checks_against_measurements": ["On 1 measured peak cross section of a transition metal's compound, BEB on Hartree–Fock's levels is off by 0.30 Å² (2.0%), but that is too few to judge. BEB on G₀W₀'s levels is off by 9.7%.", "The rates, and the cross sections away from the peak, aren't checked.", "On 23 measured first photoelectron bands of transition metals' compounds (mostly closed shells), G₀W₀ is off by a mean of 0.25 eV (2.6%) and at most 0.7 eV, which passes the limit of 5% that was set beforehand. Their deeper levels aren't checked.", "On 16 measured polarisabilities (of hydrides, halides, three metallocenes and OsO4), ωB97M-V is off by a mean of 0.31 Å³ (3.6%), which passes the limit of 6% that was set beforehand, as do its trends. It had no case like this one, so this counts as unchecked."], "vertical_ionisation_energy_eV": {"ωB97M-V": 10.98, "PBE0-D3(BJ)": 10.35, "r²SCAN-D4": 10.04, "B2GP-PLYP-D3(BJ)": 10.7, "CCSD(T)": 11.0}, "Hartree–Fock_orbitals_[binding_eV,kinetic_eV,electrons]": [[11.8, 23.9, 4, "moved to the ionisation energy"], [11.9, 22.4, 4], [12.2, 21.4, 4], [12.7, 23.7, 6], [13.0, 23.1, 2], [15.6, 28.8, 2], [17.9, 34.8, 2], [19.4, 25.5, 2], [23.4, 34.0, 2], [26.8, 21.0, 4], [28.2, 15.3, 2], [28.9, 27.5, 2], [30.4, 19.9, 2], [30.5, 17.8, 2], [30.5, 34.9, 2], [49.9, 17.0, 2], [307.5, 435.9, 4]], "BEB_cross_section_Å²": {"12 eV": 0.272, "15 eV": 2.98, "20 eV": 7.5, "30 eV": 13.3, "50 eV": 18.1, "70 eV": 19.0, "100 eV": 18.3, "200 eV": 14.2, "500 eV": 8.16, "1000 eV": 4.91}, "its_peak": {"eV": 70, "Å²": 19.0}, "BEB_rate_coefficient_for_Maxwellian_electrons_m³_per_s": {"kT = 2 eV": {"value": 3.8e-16, "with_the_methods'_highest_and_lowest_ionisation_energies": [3.8e-16, 5e-16]}, "kT = 3 eV": {"value": 3.6e-15, "with_the_methods'_highest_and_lowest_ionisation_energies": [3.6e-15, 4.3e-15]}, "kT = 5 eV": {"value": 2.6e-14, "with_the_methods'_highest_and_lowest_ionisation_energies": [2.6e-14, 2.8e-14]}, "kT = 10 eV": {"value": 1.3e-13, "with_the_methods'_highest_and_lowest_ionisation_energies": [1.3e-13, 1.4e-13]}}, "on_G₀W₀'s_levels": {"G₀W₀_levels_[binding_eV,kinetic_eV,electrons,make-up]": [[11.1, 23.4, 8, "97% Cl 3p"], [11.5, 21.6, 4, "89% Cl 3p"], [12.0, 22.7, 6, "85% Cl 3p"], [12.6, 27.8, 2, "90% C 2p"], [14.7, 29.2, 2, "50% C 2p, 47% H 1s"], [16.6, 35.3, 2, "69% C 2p, 25% H 1s"], [18.0, 25.8, 2, "67% C 2p, 27% H 1s"], [21.3, 34.9, 2, "35% H 1s, 34% C 2s"], [23.0, 18.8, 4, "76% Cl 3s"], [23.6, 15.0, 2, "87% Cl 3s"], [26.1, 39.5, 2, "52% C 2s, 20% La 5p"], [27.1, 20.3, 4, "78% La 5p"], [27.2, 26.1, 2, "78% La 5p"], [45.1, 17.3, 2, "98% La 5s", "DFT's"], [281.4, 435.4, 4, "99% C 1s", "DFT's"]], "BEB_cross_section_Å²": {"12 eV": 0.567, "15 eV": 3.86, "20 eV": 8.8, "30 eV": 15.3, "50 eV": 20.4, "70 eV": 21.1, "100 eV": 20.2, "200 eV": 15.5, "500 eV": 8.85, "1000 eV": 5.3}, "its_peak": {"eV": 68, "Å²": 21.2}, "BEB_rate_coefficient_for_Maxwellian_electrons_m³_per_s": {"kT = 2 eV": 5.1e-16, "kT = 3 eV": 4.6e-15, "kT = 5 eV": 3.1e-14, "kT = 10 eV": 1.6e-13}, "agreement": "Its first level, at 11.06 eV, is 1% above ωB97M-V's vertical ionisation energy without its spin–orbit shift. Its peak is 11% above that on Hartree–Fock's levels, and its rate at kT = 3 eV is 26% above theirs."}, "in_ωB97M-V": {"dipole_moment_D": 2.8, "mean_polarisability_Å³": 16.7}, "atoms_in_ωB97X-D3(BJ)_Å": "La 0.000 0.000 0.000; Cl 2.389 0.415 0.967; Cl -1.313 1.966 -1.111; Cl -0.935 -2.428 -0.201; C -0.858 0.987 2.696; C -1.825 0.125 2.379; H -0.878 2.013 2.335; H -0.027 0.707 3.336; H -1.827 -0.896 2.746; H -2.661 0.423 1.749", "run_times": ["ωB97X-D3(BJ) relaxations of a neutral species, with its vibrations, and its single points in four functionals and with spin–orbit coupling, and its ions at that structure, its Hartree–Fock orbitals and its dipole in small fields, in PySCF (10 atoms): 943 s on 8 vCPUs (Intel Xeon).", "ωB97X-D3(BJ) single points of a neutral and its cation, with the neutral's Hartree–Fock orbitals and G0W0 levels, in PySCF (10 atoms): 125 s on 8 vCPUs (AMD EPYC)."]}